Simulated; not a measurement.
{"material": "amorphous SiO₂/largely crystalline HfO₂ with an oxide layer of 50% Tl and 50% Y", "family": "dipole layers between amorphous silica and largely crystalline hafnia", "design": {"dopant": "Y", "codopant": "Tl", "share": 50}, "added_cations_1e14_per_cm2": {"Tl": 3.63, "Y": 3.63}, "method": "Learned potentials made this structure. NEP89 quenched the two films, and PET-MAD relaxed them, and then, with every mass set to 25 u, melted the middle of the stack at 5000 K, held it at 3200 K for 4.5 ps, cooled it to 1400 K in 9 ps and then to 100 K, and relaxed it. r²SCAN at 500 eV (PAW, Γ point, dipole correction) then relaxed it for up to 12 steps, towards 0.12 eV/Å. Atoms tagged 0 stayed where the potentials put them, and those tagged 2 moved as one body. The undoped stacks' and crystalline oxides' values were calculated beforehand in the DFT code, with the same PAW files. A threshold shift is the vacuum step of a blank, which is the same stack with a layer of HfO₂, less this stack's.", "check_against_measurements": "This method missed its check: for six elements, differences between mean shifts were 0.32 V off, where 0.25 was allowed and predicting no change gives 0.44. That supports a large change's direction, and not its size. The other quantities are unchecked. No measured shift was compared for Tl. Measured with Y alone, in other stacks: −0.14 V for 0.1 nm of its oxide, and −0.22 V for 0.7 nm (Zheng et al., IEEE Transactions on Electron Devices, 2022).", "limits": "There is no silicon channel, gate metal or fixed charge, and the layer was put at the interface by hand. The potentials have no explicit long-range electrostatics. PET-MAD's energies favour large dipoles more than r²SCAN's do, so it probably exaggerates differences between layers. The slab's free faces can set its gap. The melt's height is fixed by an assumed volume for each oxide, which the added thickness mostly repeats.", "note": "This is one small glass. Its step scatters from glass to glass by 0.6 to 1.2 V, depending on the layer, so only the mean of many is a prediction. A state's shares are as the DFT code divides it among the atoms, and another division would give other shares.", "zero_of_the_shifts": "The blank only adds HfO₂ to HfO₂, which should shift nothing, yet its vacuum step lies 0.26 ± 0.05 V from that of the stack with no layer, for an unknown cause. So the zero of these shifts is unsure by about that much, and those from the blank were mostly more negative than the measured ones.", "threshold_shift_of_all_cells_V": {"mean": -0.823, "standard_error": 0.08, "cells": 124, "mean_from_the_stack_with_no_layer": -0.56}, "r2SCAN": {"vacuum_step_hafnia_less_silica_eV": 0.253, "slab_gap_eV": 3.696, "highest_filled_state_shares": {"Si": 0.0, "O": 0.88, "Hf": 0.03, "Tl": 0.08, "Y": 0.02}, "lowest_empty_state_shares": {"Si": 0.01, "O": 0.35, "Hf": 0.04, "Tl": 0.45, "Y": 0.15}, "threshold_shift_V": -1.5, "largest_force_left_eV_per_angstrom": 0.113, "dopants": {"Tl": {"effective_coordination_number": 4.61, "oxygen_bond_angstrom": 2.797, "share_of_its_oxygens_on_Si": 0.64, "share_of_its_oxygens_on_Hf": 0.45}, "Y": {"effective_coordination_number": 4.55, "oxygen_bond_angstrom": 2.217, "share_of_its_oxygens_on_Si": 0.63, "share_of_its_oxygens_on_Hf": 0.37}}, "Si_O_Si_bridges": 42, "oxygens_on_one_Si": 12, "O_O_bonds": 0}, "structure_from_the_learned_potentials": {"cell_angstrom": [10.5, 10.5, 29.0], "elements": "Si O O O O O O Si O Si O O Si O Si Si O O O O O O O Si O Si Si Si O Si O O Si O Si O O O Si Si O O O O O O Si Si O O O O O O Si Si O O O O O Si Si O O O O Si O Si O Si Hf O O Hf O O Hf Hf Hf O O Hf O O Hf O O O O O O Hf Hf O O Hf O O O O O O O O Hf O O Hf O O Hf Hf O O Hf O O O O O O Hf O Hf O O O Hf O O O Hf Hf Hf Hf O O O O O Hf Hf Tl Y O O Tl O O Y Tl Y O Y Tl O O O", "tags": "1110101010101110100110010101011000111110100101100001110011010011010000012111122211122211212122121112111211122212212212112221211112122121212122221111111111111111", "positions_angstrom": [[8.38, 3.513, 11.54], [1.664, 9.276, 12.024], [3.714, 7.357, 16.7], [4.388, 4.452, 6.025], [1.746, 4.454, 13.671], [7.135, 4.186, 5.958], [1.399, 1.456, 11.684], [8.097, 5.47, 6.333], [7.78, 2.028, 11.841], [2.338, 1.19, 5.769], [6.364, 1.196, 9.759], [5.652, 2.505, 7.402], [5.43, 7.102, 9.57], [6.971, 6.465, 9.885], [0.033, 7.157, 15.574], [0.326, 8.301, 8.394], [7.841, 8.729, 11.325], [5.387, 7.601, 8.002], [7.51, 8.94, 6.936], [6.044, 10.47, 12.092], [0.403, 3.009, 15.42], [2.685, 3.723, 7.737], [7.8, 0.941, 7.526], [0.914, 2.813, 10.917], [9.202, 10.196, 5.38], [6.332, 1.43, 11.398], [0.176, 9.542, 5.712], [1.374, 4.265, 15.26], [9.549, 5.746, 5.632], [0.664, 0.104, 12.284], [10.106, 7.695, 11.476], [5.148, 8.707, 5.74], [6.307, 1.23, 8.174], [0.181, 9.492, 7.326], [1.245, 7.879, 11.296], [4.009, 4.99, 12.434], [9.392, 8.54, 9.163], [4.282, 6.08, 9.877], [7.381, 5.127, 9.064], [5.132, 10.328, 5.997], [8.054, 4.694, 12.544], [1.743, 5.409, 5.797], [5.978, 4.854, 8.238], [2.023, 4.023, 11.143], [0.517, 6.892, 7.604], [3.488, 2.126, 9.486], [2.438, 5.094, 12.39], [0.481, 6.482, 6.03], [0.49, 7.967, 5.244], [2.345, 2.781, 5.311], [3.814, 0.568, 5.451], [5.392, 8.403, 10.59], [1.398, 8.188, 9.655], [9.984, 3.339, 11.388], [2.765, 4.144, 6.167], [6.256, 7.944, 6.672], [7.718, 3.914, 10.055], [6.342, 7.901, 13.122], [8.501, 5.274, 7.908], [5.187, 2.449, 11.765], [6.557, 0.323, 5.334], [7.849, 10.387, 6.265], [6.289, 8.88, 11.876], [9.949, 10.317, 11.182], [1.267, 0.123, 5.139], [0.89, 2.523, 9.322], [5.297, 0.058, 7.622], [2.272, 2.344, 8.482], [1.971, 1.234, 7.352], [5.749, 4.013, 6.848], [7.004, 6.656, 6.053], [9.288, 8.931, 10.715], [9.969, 2.214, 23.425], [4.585, 0.45, 20.034], [6.679, 3.929, 20.089], [0.462, 5.631, 19.836], [9.518, 7.026, 16.84], [3.571, 3.963, 23.852], [2.129, 7.462, 22.33], [4.72, 5.711, 23.418], [2.828, 3.939, 18.209], [7.178, 7.564, 20.207], [8.388, 0.288, 16.251], [9.967, 5.713, 23.434], [5.969, 5.712, 21.833], [6.011, 0.461, 23.799], [0.28, 2.286, 19.704], [1.898, 3.991, 20.198], [8.82, 7.464, 23.861], [4.692, 7.603, 19.714], [8.823, 0.47, 23.86], [1.864, 0.4, 20.158], [8.82, 3.962, 23.855], [4.718, 9.209, 23.424], [0.565, 9.211, 19.706], [0.719, 9.207, 21.849], [9.688, 1.946, 17.936], [8.485, 0.453, 18.407], [2.146, 9.028, 18.315], [0.762, 3.965, 23.798], [9.861, 7.341, 19.753], [4.525, 9.869, 17.742], [9.797, 4.066, 19.628], [3.247, 9.21, 22.036], [2.184, 0.469, 16.581], [6.689, 1.512, 17.911], [3.102, 7.155, 18.582], [8.498, 2.215, 22.036], [0.763, 0.463, 23.798], [7.384, 7.464, 22.327], [9.854, 0.484, 20.037], [3.571, 7.461, 23.851], [9.97, 9.213, 23.436], [6.014, 5.833, 19.652], [8.498, 9.216, 22.049], [3.243, 5.712, 22.035], [2.971, 9.159, 16.144], [0.726, 2.212, 21.843], [4.279, 5.294, 18.725], [7.174, 0.445, 20.174], [0.717, 5.716, 21.847], [3.25, 2.21, 22.042], [6.012, 3.968, 23.799], [5.863, 2.08, 19.651], [3.572, 0.46, 23.855], [5.738, 9.318, 19.682], [0.317, 0.305, 13.795], [4.222, 2.466, 18.506], [2.737, 4.077, 16.169], [7.385, 0.465, 22.332], [1.852, 7.422, 20.261], [8.496, 5.715, 22.046], [6.011, 7.458, 23.794], [8.433, 7.63, 18.352], [7.382, 3.965, 22.327], [3.062, 0.653, 18.54], [4.718, 2.212, 23.431], [9.581, 7.282, 14.276], [5.972, 2.218, 21.848], [7.17, 6.057, 18.086], [0.761, 7.464, 23.808], [5.972, 9.208, 21.842], [2.133, 3.961, 22.326], [2.134, 0.461, 22.328], [3.514, 1.569, 13.977], [6.199, 10.403, 16.346], [1.9, 6.573, 11.919], [0.717, 5.682, 15.601], [4.905, 5.688, 15.285], [4.432, 9.956, 15.037], [7.066, 9.179, 18.079], [4.316, 3.986, 10.494], [3.515, 10.144, 9.836], [8.26, 6.797, 12.815], [1.674, 5.706, 18.23], [0.038, 0.931, 15.892], [8.559, 4.041, 16.888], [1.176, 8.326, 15.597], [9.738, 9.341, 18.172], [1.702, 2.264, 18.302]]}, "structure_after_r2SCAN": {"cell_angstrom": [10.5, 10.5, 29.0], "elements": "Si O O O O O O Si O Si O O Si O Si Si O O O O O O O Si O Si Si Si O Si O O Si O Si O O O Si Si O O O O O O Si Si O O O O O O Si Si O O O O O Si Si O O O O Si O Si O Si Hf O O Hf O O Hf Hf Hf O O Hf O O Hf O O O O O O Hf Hf O O Hf O O O O O O O O Hf O O Hf O O Hf Hf O O Hf O O O O O O Hf O Hf O O O Hf O O O Hf Hf Hf Hf O O O O O Hf Hf Tl Y O O Tl O O Y Tl Y O Y Tl O O O", "tags": "1110101010101110100110010101011000111110100101100001110011010011010000012111122211122211212122121112111211122212212212112221211112122121212122221111111111111111", "positions_angstrom": [[8.313, 3.494, 11.539], [1.499, 9.31, 12.086], [3.171, 7.528, 16.662], [4.388, 4.452, 6.025], [1.296, 4.572, 13.602], [7.135, 4.186, 5.958], [1.303, 1.467, 11.669], [8.097, 5.47, 6.333], [7.748, 1.998, 11.848], [2.338, 1.19, 5.769], [6.356, 1.202, 9.757], [5.652, 2.505, 7.402], [5.422, 7.109, 9.561], [6.97, 6.474, 9.885], [-0.505, 7.302, 15.548], [0.326, 8.301, 8.394], [7.734, 8.806, 11.236], [5.387, 7.601, 8.002], [7.51, 8.94, 6.936], [5.919, 10.506, 12.05], [-0.163, 3.14, 15.276], [2.685, 3.723, 7.737], [7.8, 0.941, 7.526], [0.831, 2.816, 10.879], [9.202, 10.196, 5.38], [6.285, 1.461, 11.391], [0.176, 9.542, 5.712], [0.814, 4.4, 15.169], [9.549, 5.746, 5.632], [0.498, 0.15, 12.265], [9.988, 7.719, 11.444], [5.148, 8.707, 5.74], [6.307, 1.23, 8.174], [0.181, 9.492, 7.326], [1.124, 7.924, 11.315], [3.757, 4.951, 12.575], [9.36, 8.511, 9.116], [4.309, 6.071, 9.93], [7.367, 5.122, 9.064], [5.132, 10.328, 5.997], [7.962, 4.658, 12.547], [1.743, 5.409, 5.797], [5.978, 4.854, 8.238], [1.885, 4.058, 11.133], [0.517, 6.892, 7.604], [3.46, 2.16, 9.518], [2.2, 5.118, 12.423], [0.481, 6.482, 6.03], [0.49, 7.967, 5.244], [2.345, 2.781, 5.311], [3.814, 0.568, 5.451], [5.337, 8.472, 10.47], [1.355, 8.234, 9.68], [9.904, 3.328, 11.343], [2.765, 4.144, 6.167], [6.256, 7.944, 6.672], [7.692, 3.905, 10.045], [6.158, 7.894, 12.972], [8.501, 5.274, 7.908], [5.196, 2.528, 11.759], [6.557, 0.323, 5.334], [7.849, 10.387, 6.265], [6.183, 8.933, 11.79], [9.864, 10.34, 11.088], [1.267, 0.123, 5.139], [0.865, 2.516, 9.287], [5.297, 0.058, 7.622], [2.272, 2.344, 8.482], [1.971, 1.234, 7.352], [5.749, 4.013, 6.848], [7.004, 6.656, 6.053], [9.194, 8.948, 10.653], [9.311, 2.386, 23.339], [3.962, 0.613, 19.938], [6.05, 4.106, 19.987], [-0.183, 5.793, 19.745], [8.94, 7.147, 16.778], [2.913, 4.135, 23.765], [1.47, 7.634, 22.244], [4.061, 5.883, 23.331], [2.204, 4.102, 18.161], [6.549, 7.739, 20.102], [7.826, 0.438, 16.146], [9.309, 5.885, 23.347], [5.311, 5.884, 21.746], [5.353, 0.633, 23.713], [-0.323, 2.436, 19.622], [1.259, 4.153, 20.107], [8.161, 7.636, 23.774], [4.062, 7.782, 19.63], [8.164, 0.642, 23.773], [1.223, 0.587, 20.074], [8.162, 4.134, 23.769], [4.06, 9.381, 23.337], [-0.049, 9.376, 19.627], [0.06, 9.379, 21.762], [9.115, 2.079, 17.829], [7.888, 0.611, 18.322], [1.564, 9.233, 18.256], [0.104, 4.137, 23.712], [9.219, 7.488, 19.66], [3.939, 10.061, 17.626], [9.179, 4.215, 19.501], [2.588, 9.382, 21.95], [1.658, 0.654, 16.44], [6.106, 1.696, 17.814], [2.469, 7.32, 18.516], [7.84, 2.387, 21.95], [0.104, 0.635, 23.712], [6.726, 7.636, 22.24], [9.218, 0.647, 19.955], [2.912, 7.633, 23.764], [9.312, 9.385, 23.349], [5.382, 6.011, 19.563], [7.839, 9.388, 21.962], [2.585, 5.884, 21.948], [2.456, 9.322, 16.075], [0.067, 2.384, 21.756], [3.65, 5.47, 18.649], [6.544, 0.61, 20.076], [0.059, 5.888, 21.76], [2.591, 2.382, 21.955], [5.354, 4.14, 23.712], [5.254, 2.25, 19.56], [2.913, 0.632, 23.768], [5.124, 9.483, 19.591], [0.046, 0.406, 13.738], [3.621, 2.65, 18.432], [2.136, 4.209, 16.125], [6.727, 0.637, 22.245], [1.205, 7.591, 20.166], [7.838, 5.887, 21.959], [5.352, 7.63, 23.708], [7.812, 7.793, 18.255], [6.724, 4.137, 22.24], [2.462, 0.822, 18.472], [4.06, 2.384, 23.344], [9.106, 7.529, 14.223], [5.314, 2.39, 21.761], [6.48, 6.276, 17.947], [0.103, 7.636, 23.722], [5.314, 9.38, 21.755], [1.475, 4.133, 22.239], [1.476, 0.633, 22.241], [2.92, 1.837, 14.332], [5.651, 10.587, 16.24], [1.797, 6.62, 11.901], [0.128, 5.805, 15.482], [4.523, 5.799, 15.608], [3.906, 10.05, 14.924], [6.467, 9.358, 17.975], [4.196, 4.023, 10.642], [3.424, 10.254, 10.095], [8.032, 6.787, 12.696], [1.048, 5.87, 18.147], [-0.53, 1.074, 15.802], [7.976, 4.154, 16.853], [0.651, 8.442, 15.619], [9.138, 9.492, 18.085], [1.101, 2.409, 18.212]]}, "run_times": ["melt and quench of 2 cells with the learned potential PET-MAD, 64 runs (160 atoms): 2,143 to 5,660 s each on 4 vCPUs (AMD EPYC, Intel Xeon).", "r²SCAN relaxation, 124 runs (160 atoms): 97 to 1,588 s each on 16 vCPUs (AMD EPYC, Intel Xeon).", "HSE06 single point, 4 runs (160 atoms): 531 to 1,010 s each on 16 vCPUs (AMD EPYC, Intel Xeon)."]}